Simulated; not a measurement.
{"material": "amorphous SiO₂/largely crystalline HfO₂ with an oxide layer of 50% Dy and 50% P", "family": "dipole layers between amorphous silica and largely crystalline hafnia", "design": {"dopant": "Dy", "codopant": "P", "share": 50}, "added_cations_1e14_per_cm2": {"Dy": 3.63, "P": 3.63}, "method": "Learned potentials made this structure. NEP89 quenched the two films, and PET-MAD relaxed them, and then, with every mass set to 25 u, melted the middle of the stack at 5000 K, held it at 3200 K for 4.5 ps, cooled it to 1400 K in 9 ps and then to 100 K, and relaxed it. r²SCAN in our DFT code at 500 eV (PAW, Γ point, dipole correction) then relaxed it for up to 12 steps, towards 0.12 eV/Å. Atoms tagged 0 stayed where the potentials put them, and those tagged 2 moved as one body. The undoped stacks' and crystalline oxides' values were calculated beforehand in our DFT code, with the same PAW files. A threshold shift is the vacuum step of a blank, which is the same stack with a layer of HfO₂, less this stack's. The learned potential is poor for open 4f shells, so it melted Y in place of Dy, and only the DFT relaxation tells the two apart. There Dy is trivalent, with its 4f electrons held in the core, so their levels are left out of the gap. In trials with P alone, no chain of bonds joined the silica to the hafnia in 3 of 16 cells. The shift of such a cell is that of two separate faces with the oxide between them, and not of a bonded gate stack.", "check_against_measurements": "This method missed its check: for six elements, differences between mean shifts were 0.32 V off, where 0.25 was allowed and predicting no change gives 0.44. That supports a large change's direction, and not its size. The other quantities are unchecked. Measured with Dy alone, in other stacks: about −0.25 V from a 1 nm cap, of which an unknown share reached the interface (Van Elshocht et al., Journal of Vacuum Science and Technology B 27, 209, 2009). No measured shift was compared for P.", "limits": "There is no silicon channel, gate metal or fixed charge, and the layer was put at the interface by hand. The potentials have no explicit long-range electrostatics. PET-MAD's energies favour large dipoles more than r²SCAN's do, so it probably exaggerates differences between layers. The slab's free faces can set its gap. The melt's height is fixed by an assumed volume for each oxide, which the added thickness mostly repeats.", "note": "This is one small glass. Its step scatters from glass to glass by 0.6 to 1.2 V, depending on the layer, so only the mean of many is a prediction. A state's shares are as our DFT code divides it among the atoms, and another division would give other shares.", "caution": "Some of these results are doubtful; see the notes after them.", "zero_of_the_shifts": "The blank only adds HfO₂ to HfO₂, which should shift nothing, yet its vacuum step lies 0.26 ± 0.05 V from that of the stack with no layer, for an unknown cause. So the zero of these shifts is unsure by about that much, and those from the blank were mostly more negative than the measured ones. This layer's mean shift is negative from the blank and positive from the stack with no layer, so the calculation doesn't show which way it moves a threshold.", "threshold_shift_of_all_cells_V": {"mean": -0.204, "standard_error": 0.08, "cells": 128, "mean_from_the_stack_with_no_layer": 0.061}, "r2SCAN": {"vacuum_step_hafnia_less_silica_eV": -1.153, "slab_gap_eV": 4.45, "highest_filled_state_shares": {"Si": 0.04, "O": 0.95, "Hf": 0.0, "Dy": 0.01, "P": 0.0}, "lowest_empty_state_shares": {"Si": 0.0, "O": 0.4, "Hf": 0.6, "Dy": 0.0, "P": 0.0}, "threshold_shift_V": -0.688, "largest_force_left_eV_per_angstrom": 0.109, "dopants": {"Dy": {"effective_coordination_number": 5.65, "oxygen_bond_angstrom": 2.282, "share_of_its_oxygens_on_Si": 0.19, "share_of_its_oxygens_on_Hf": 0.48}, "P": {"effective_coordination_number": 3.96, "oxygen_bond_angstrom": 1.537, "share_of_its_oxygens_on_Si": 0.12, "share_of_its_oxygens_on_Hf": 0.44}}, "Si_O_Si_bridges": 45, "oxygens_on_one_Si": 6, "O_O_bonds": 0}, "structure_from_the_learned_potentials": {"cell_angstrom": [10.5, 10.5, 30.0], "elements": "Si O O O O Si Si O O O Si O Si O O Si Si O Si Si O O O O O O O Si O O Si O O O O O O O Si O Si Si O O Si O Si O O O O Si O O O O Si O O O Si O O Si O O Si O O Si Si Si O O O O Hf O O Hf Hf O O O O O Hf O O O O O Hf O O O Hf O O O O O O Hf O O Hf Hf Hf O O O O O Hf O O Hf Hf Hf O O Hf O O Hf O O O O Hf Hf O O Hf O Hf O Hf Hf O Hf Hf O Dy P Dy O O O O Dy O O O O P Dy O O O P O O P O O O", "tags": "111110100100100011010101010011010011110010011010100100100001111001011011112111211211121112121122212211112122121221111112222221212122112222122222111111111111111111111111", "positions_angstrom": [[8.43, 4.863, 11.951], [7.119, 8.043, 12.659], [2.22, 8.107, 11.802], [0.121, 9.657, 12.128], [9.213, 4.46, 13.295], [1.683, 9.349, 6.098], [9.133, 7.046, 9.78], [3.358, 4.165, 8.694], [4.925, 0.256, 5.856], [8.989, 8.656, 10.271], [9.61, 0.079, 6.283], [5.833, 0.377, 8.323], [3.194, 1.765, 11.59], [0.012, 7.313, 8.975], [5.95, 8.423, 5.526], [5.747, 9.278, 8.593], [8.178, 2.093, 10.234], [2.264, 3.014, 12.014], [7.364, 8.308, 6.371], [6.083, 1.298, 12.256], [2.105, 6.207, 7.942], [4.34, 3.703, 17.416], [8.967, 1.576, 6.105], [6.764, 1.57, 13.652], [4.511, 8.769, 7.647], [5.86, 8.881, 10.156], [7.072, 8.589, 7.954], [4.584, 9.181, 6.053], [9.177, 0.864, 10.65], [2.224, 2.57, 16.977], [1.116, 0.447, 8.403], [4.591, 1.959, 12.358], [8.209, 4.13, 6.795], [3.106, 8.949, 5.375], [8.151, 6.592, 14.797], [3.356, 5.585, 12.255], [6.731, 1.633, 10.818], [5.663, 10.196, 12.375], [8.014, 2.541, 7.027], [8.266, 6.064, 8.695], [7.05, 6.723, 13.667], [0.682, 6.831, 7.57], [0.907, 7.991, 6.492], [8.946, 3.103, 20.344], [5.925, 8.726, 11.782], [1.533, 2.036, 8.388], [9.973, 9.94, 10.653], [8.243, 2.182, 8.599], [1.623, 5.012, 10.43], [2.145, 10.183, 7.41], [6.48, 2.259, 6.619], [1.706, 9.52, 12.434], [10.131, 0.107, 7.84], [10.202, 5.732, 6.914], [7.024, 5.468, 12.586], [7.892, 6.78, 6.201], [8.597, 5.654, 7.145], [3.987, 2.076, 7.428], [8.492, 9.428, 5.963], [9.104, 6.118, 11.113], [2.08, 4.617, 11.969], [3.595, 6.655, 9.96], [8.418, 3.559, 10.944], [5.31, 1.259, 7.06], [0.48, 10.253, 5.404], [3.49, 1.83, 10.0], [3.064, 2.584, 8.627], [0.901, 10.227, 9.843], [4.705, 7.763, 12.16], [2.675, 5.5, 9.261], [3.436, 7.041, 11.541], [0.033, 4.598, 14.231], [1.815, 10.189, 18.816], [7.407, 3.716, 17.327], [1.967, 9.201, 22.811], [0.779, 0.313, 15.859], [7.363, 8.836, 18.507], [3.761, 1.645, 19.207], [8.966, 9.201, 22.809], [0.276, 2.208, 16.594], [2.04, 6.541, 20.342], [3.718, 8.875, 24.624], [1.686, 7.607, 18.617], [10.405, 4.08, 17.447], [0.19, 0.036, 20.883], [1.963, 1.228, 22.61], [0.21, 3.82, 19.383], [0.225, 5.309, 20.889], [3.843, 7.666, 20.032], [5.466, 3.95, 22.81], [3.71, 5.248, 20.97], [8.967, 3.953, 22.813], [5.406, 6.539, 20.53], [7.162, 7.722, 20.115], [3.716, 1.182, 24.564], [0.215, 6.434, 24.574], [3.718, 10.314, 23.093], [5.631, 9.832, 18.832], [7.217, 6.433, 24.569], [1.968, 3.953, 22.808], [0.167, 7.81, 20.652], [7.243, 0.206, 20.957], [3.694, 10.49, 21.012], [5.378, 0.896, 20.322], [0.219, 3.623, 24.623], [9.23, 7.644, 18.314], [5.466, 7.729, 24.2], [0.216, 10.316, 23.094], [8.984, 1.102, 20.329], [7.215, 3.623, 24.625], [1.977, 3.084, 20.262], [0.216, 8.877, 24.623], [8.964, 1.229, 22.613], [0.156, 1.808, 18.941], [7.186, 3.938, 19.486], [4.221, 7.406, 16.701], [8.776, 5.253, 19.008], [0.202, 9.012, 19.092], [8.986, 6.589, 20.452], [8.966, 7.729, 24.2], [8.968, 6.48, 22.615], [3.718, 6.433, 24.572], [5.466, 2.478, 24.199], [5.464, 1.228, 22.613], [0.216, 1.183, 24.566], [2.029, 1.087, 20.284], [7.215, 8.874, 24.624], [5.55, 5.205, 19.105], [5.464, 6.476, 22.616], [3.243, 10.193, 16.048], [8.967, 2.478, 24.199], [1.966, 7.73, 24.203], [8.904, 10.079, 18.867], [7.261, 5.327, 21.046], [0.217, 5.068, 23.1], [5.468, 9.2, 22.807], [3.717, 5.067, 23.098], [7.217, 1.182, 24.57], [3.811, 3.726, 19.363], [7.217, 5.065, 23.098], [1.965, 6.48, 22.619], [1.967, 2.478, 24.195], [7.218, 10.316, 23.096], [3.716, 3.624, 24.623], [8.731, 5.798, 16.739], [3.37, 3.344, 16.266], [5.219, 0.727, 14.959], [0.067, 5.72, 15.435], [8.773, 1.682, 16.678], [5.674, 6.848, 14.704], [1.922, 9.451, 14.052], [3.558, 9.086, 18.196], [0.251, 3.137, 14.877], [1.484, 8.449, 16.278], [6.719, 7.352, 17.082], [5.575, 2.936, 20.303], [5.578, 7.688, 16.018], [1.867, 6.241, 16.734], [2.124, 5.133, 18.834], [6.282, 1.476, 16.649], [5.791, 9.165, 15.735], [1.843, 9.756, 15.582], [1.103, 5.069, 13.129], [3.997, 2.488, 15.199], [7.464, 2.147, 17.266], [2.562, 0.332, 12.0], [2.846, 4.663, 15.697], [7.387, 1.814, 18.816]]}, "structure_after_r2SCAN": {"cell_angstrom": [10.5, 10.5, 30.0], "elements": "Si O O O O Si Si O O O Si O Si O O Si Si O Si Si O O O O O O O Si O O Si O O O O O O O Si O Si Si O O Si O Si O O O O Si O O O O Si O O O Si O O Si O O Si O O Si Si Si O O O O Hf O O Hf Hf O O O O O Hf O O O O O Hf O O O Hf O O O O O O Hf O O Hf Hf Hf O O O O O Hf O O Hf Hf Hf O O Hf O O Hf O O O O Hf Hf O O Hf O Hf O Hf Hf O Hf Hf O Dy P Dy O O O O Dy O O O O P Dy O O O P O O P O O O", "tags": "111110100100100011010101010011010011110010011010100100100001111001011011112111211211121112121122212211112122121221111112222221212122112222122222111111111111111111111111", "positions_angstrom": [[8.403, 4.832, 11.878], [7.046, 7.987, 12.557], [2.149, 8.133, 11.536], [0.092, 9.659, 12.114], [9.075, 4.369, 13.265], [1.683, 9.349, 6.098], [9.134, 7.038, 9.777], [3.358, 4.165, 8.694], [4.925, 0.256, 5.856], [8.969, 8.649, 10.252], [9.61, 0.079, 6.283], [5.833, 0.377, 8.323], [3.184, 1.77, 11.568], [0.012, 7.313, 8.975], [5.95, 8.423, 5.526], [5.747, 9.278, 8.593], [8.181, 2.077, 10.213], [2.285, 3.045, 11.97], [7.364, 8.308, 6.371], [6.092, 1.319, 12.22], [2.105, 6.207, 7.942], [4.229, 3.5, 17.048], [8.967, 1.576, 6.105], [6.736, 1.578, 13.625], [4.511, 8.769, 7.647], [5.81, 8.877, 10.145], [7.072, 8.589, 7.954], [4.584, 9.181, 6.053], [9.17, 0.855, 10.64], [2.06, 2.443, 16.775], [1.116, 0.447, 8.403], [4.594, 1.954, 12.298], [8.209, 4.13, 6.795], [3.106, 8.949, 5.375], [8.104, 6.574, 14.627], [3.248, 5.655, 12.274], [6.73, 1.631, 10.78], [5.659, 10.205, 12.366], [8.014, 2.541, 7.027], [8.266, 6.064, 8.695], [6.992, 6.643, 13.518], [0.682, 6.831, 7.57], [0.907, 7.991, 6.492], [8.856, 2.86, 20.038], [5.853, 8.73, 11.76], [1.533, 2.036, 8.388], [9.95, 9.93, 10.637], [8.243, 2.182, 8.599], [1.594, 5.03, 10.384], [2.145, 10.183, 7.41], [6.48, 2.259, 6.619], [1.688, 9.494, 12.305], [10.131, 0.107, 7.84], [10.202, 5.732, 6.914], [6.961, 5.413, 12.417], [7.892, 6.78, 6.201], [8.597, 5.654, 7.145], [3.987, 2.076, 7.428], [8.492, 9.428, 5.963], [9.122, 6.101, 11.104], [2.035, 4.633, 11.92], [3.661, 6.597, 9.949], [8.441, 3.548, 10.868], [5.31, 1.259, 7.06], [0.48, 10.253, 5.404], [3.484, 1.802, 9.98], [3.064, 2.584, 8.627], [0.89, 10.222, 9.84], [4.581, 7.854, 12.17], [2.675, 5.5, 9.261], [3.383, 7.068, 11.486], [-0.035, 4.464, 14.09], [1.702, 9.977, 18.491], [7.297, 3.493, 16.99], [1.884, 8.942, 22.463], [0.729, 0.154, 15.509], [7.276, 8.629, 18.248], [3.666, 1.4, 18.876], [8.882, 8.942, 22.462], [0.132, 1.981, 16.291], [1.96, 6.281, 20.024], [3.634, 8.616, 24.276], [1.647, 7.394, 18.342], [10.168, 3.792, 17.14], [0.106, -0.209, 20.548], [1.88, 0.97, 22.262], [0.086, 3.579, 19.049], [0.146, 5.062, 20.555], [3.77, 7.41, 19.753], [5.383, 3.69, 22.462], [3.626, 4.973, 20.619], [8.884, 3.694, 22.465], [5.333, 6.273, 20.189], [7.074, 7.49, 19.837], [3.633, 0.923, 24.216], [0.132, 6.175, 24.227], [3.635, 10.055, 22.745], [5.555, 9.618, 18.536], [7.134, 6.174, 24.221], [1.884, 3.694, 22.46], [0.078, 7.572, 20.328], [7.163, -0.054, 20.604], [3.605, 10.23, 20.652], [5.299, 0.671, 20.002], [0.136, 3.364, 24.275], [9.122, 7.395, 18.024], [5.383, 7.47, 23.852], [0.132, 10.057, 22.746], [8.911, 0.866, 19.987], [7.132, 3.364, 24.277], [1.869, 2.845, 19.91], [0.132, 8.618, 24.275], [8.881, 0.97, 22.265], [0.04, 1.563, 18.604], [7.096, 3.697, 19.145], [4.079, 7.214, 16.44], [8.682, 5.016, 18.715], [0.123, 8.76, 18.75], [8.9, 6.362, 20.137], [8.882, 7.47, 23.853], [8.884, 6.221, 22.268], [3.635, 6.174, 24.224], [5.383, 2.218, 23.851], [5.381, 0.969, 22.266], [0.133, 0.924, 24.218], [1.932, 0.857, 19.96], [7.131, 8.615, 24.276], [5.471, 4.965, 18.746], [5.381, 6.217, 22.268], [3.15, 9.978, 15.928], [8.883, 2.219, 23.851], [1.882, 7.471, 23.856], [8.841, 9.845, 18.522], [7.158, 5.068, 20.708], [0.134, 4.809, 22.753], [5.384, 8.94, 22.46], [3.634, 4.808, 22.751], [7.134, 0.923, 24.223], [3.7, 3.473, 18.991], [7.134, 4.806, 22.75], [1.882, 6.221, 22.271], [1.883, 2.219, 23.848], [7.134, 10.057, 22.749], [3.633, 3.365, 24.276], [8.653, 5.616, 16.505], [3.193, 3.131, 15.959], [5.082, 0.519, 14.724], [0.02, 5.558, 15.309], [8.627, 1.44, 16.284], [5.589, 6.628, 14.5], [2.02, 9.205, 13.876], [3.487, 8.9, 18.005], [0.233, 2.966, 14.606], [1.295, 8.29, 16.057], [6.565, 7.171, 16.869], [5.482, 2.696, 19.946], [5.453, 7.494, 15.788], [1.888, 6.103, 16.45], [2.02, 4.909, 18.477], [6.121, 1.274, 16.398], [5.656, 8.956, 15.453], [1.778, 9.564, 15.38], [0.934, 5.044, 12.959], [3.73, 2.18, 14.924], [7.352, 1.93, 16.928], [2.534, 0.348, 11.989], [2.706, 4.439, 15.344], [7.338, 1.589, 18.478]]}, "notes_on_the_results": {"known_limit": "Where our DFT code holds a lanthanide's 4f shell in the core, it uses pslibrary's PAW files with an added f projector. That projector was set by agreement with VASP, so a repeat in VASP isn't wholly independent. "}, "run_times": ["melt and quench of 2 cells with the learned potential PET-MAD, 64 runs (168 atoms): 2,572 to 6,268 s each on 4 vCPUs (AMD EPYC, Intel Xeon).", "r²SCAN relaxation in our DFT code, 128 runs (168 atoms): 143 to 1,090 s each on 16 vCPUs (AMD EPYC, Intel Xeon).", "HSE06 single point in our DFT code, 4 runs (168 atoms): 658 to 1,428 s each on 16 vCPUs (AMD EPYC, Intel Xeon)."]}